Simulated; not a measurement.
{"formula": "MnAu4Bi", "space_group": "P4/mmm", "property": "magnetocrystalline anisotropy and orbital moments", "method": {"name": "r²SCAN with spin–orbit coupling, in the projected form, by second variation, summed by tetrahedra", "program": "dft", "known_error": "On 20 ferromagnetic metals in our tests, given their measured structures and orders, it had the measured easy direction for 16 and the anisotropy constant within a factor of two for 10, but another order can reverse its sign. r²SCAN has no unique form for spins that can tilt. On 60 random magnets with small cells, in the DFT code but with smearing, older PAW data and coarser k-meshes, the spin–orbit part in its multicollinear form, which we trust less, differed from the projected form's by a median of 21%, and had the other sign for 6. In the projected form, second variation came within 10% of self-consistent runs for 56 of the 58 of those that had both."}, "notes": ["These values belong to the calculated collinear order, which may well not be the real one, and another order would have others.", "With so heavy an element, second variation can be a third off a self-consistent result.", "The anisotropy is for 0 K, and includes the dipolar energy. We haven't tested the orbital moments against measurements.", "An element's sites are numbered as they come in the structure.", "The remaining notes are on the crystal's structure and ground state.", "r²SCAN can give a metal moments that are too large, or that the real one lacks, and can choose the wrong order."], "caution": "The crystal's structure or ground state is in some doubt; see the notes after the results.", "structure": {"cell": {"a": 3.487, "c": 9.508}, "sites": [["Mn", "1a", 0, 0, 0], ["Au", "2g", 0, 0, 0.2997], ["Au", "2h", 0.5, 0.5, 0.146], ["Bi", "1d", 0.5, 0.5, 0.5]], "relaxed_in": "r²SCAN", "starting_structure": "a calculated one from the Alexandria database"}, "values": {"anisotropy_constant_MJ_per_m3": -3.86, "anisotropy_energy_meV_per_magnetic_atom": -2.8, "easy_plane_at_right_angles_to": "c", "direction_is_clear_of_the_k_point_error": true, "field_that_turns_it_out_of_the_plane_T": 22, "spin_magnetisation_T": 0.45, "orbital_moments_μB": {"spins along c": {"Mn": 0.011, "Au1": 0.002, "Au2": 0.013}, "spins along a": {"Mn": -0.02, "Au1": 0.008, "Au2": 0.021}}}, "ground_state": {"method": "r²SCAN", "program": "dft", "energy_above_hull_meV_per_atom": 83, "magnetic_order": "ferromagnetic", "kind_of_order_is_decided_in_this_method": false}, "notes_on_the_results": {"notes": ["Spin–orbit coupling is added to the collinear state by second variation. In r²SCAN the spin moments within atomic spheres are Mn 4.28, Au2 0.05 μB.", "The spins lie in the plane at right angles to c. Along c they cost 2.79 meV per magnetic atom more, so K = −3.86 MJ/m³, to within about 0.16 from the k-points and how they are summed.", "In meV per magnetic atom, the energy along a less that along c is made of −2.67 from spin–orbit coupling in second variation with smearing, −0.01 from removing the smearing and −0.10 from the dipolar fields between the atoms (without a sample's shape). Half the change in each element's spin–orbit energy is Mn +0.37, Au −1.19, Bi −1.81. That splits what two elements cause together equally between them, and would add up to the first part if second order were exact.", "Orbital moments are means over a site's atoms, projected on orthogonalised (Löwdin) atomic orbitals, in second variation, and positive where parallel to the atom's spin.", "As a magnet it has no easy axis, and so no magnetic hardness.", "The dipolar part is summed over the spin density of the run without spin–orbit coupling. It leaves out each atom's field on itself, taking an atom to be all the points that lie nearest to it.", "In its projected form, r²SCAN sees the spin density only along the direction that is being tested, so a tilt of the spins away from that direction has no exchange field.", "The finest k-mesh has 11,664 points. The directions' energies are summed on it by tetrahedra, which have no smearing but converge more slowly with the k-mesh. The density, the spin and orbital moments and the elements' shares have a Gaussian smearing of 0.1 eV. The PAW data and the cutoff, of 528 eV, are the defaults of the DFT code.", "The remaining notes are on the crystal's structure and ground state.", "The magnetic order is undecided, since the lowest states are too close to rank with confidence."]}, "run_times": {"this_property": ["r²SCAN single point (6 atoms, 432 k-points, spin-polarised): 23 s on 4 vCPUs (Intel Xeon).", "NumPy and SciPy, dipolar sum over the spin density: 4 s on 4 vCPUs (Intel Xeon).", "r²SCAN single point with force-theorem magnetic anisotropy, continued from the converged state, 2 runs (6 atoms, 432 k-points, spin-polarised): 2.6 min (3,456-point k-mesh for the non-self-consistent bands) and 4.6 min (11,664-point k-mesh for the non-self-consistent bands) on 4 vCPUs (Intel Xeon).", "Together these used 31 vCPU-minutes."]}}